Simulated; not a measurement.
{"formula": "TlBr", "space_group": "Pm-3m", "property": "the electronic and static permittivities, Born charges and optical vibrations at Γ", "method": {"name": "the dielectric response, starting from the crystal as relaxed in r²SCAN+rVV10", "program": "our DFT code", "run_in": "r²SCAN+rVV10", "as_run": ["Our DFT code calculated the response to a field by perturbation theory in r²SCAN, and the vibrations at Γ from displacements in r²SCAN+rVV10, for the relaxed crystal."], "by_quantity": ["birefringence: r²SCAN, of the electrons alone, at long wavelengths; in size", "electronic permittivity: r²SCAN", "refractive index: r²SCAN, of the electrons alone, at long wavelengths"], "in_general": "Perturbation theory gives the electronic permittivity and, except in most magnets, the Born charges. Where it can't take the ground state's functional, another stands in. Harmonic vibrations give the ions' part. Against measurements, r²SCAN's electronic permittivity was typically 5% off (HSE06's 2%), at worst 31% high or 66% low, and the top frequency 3%. Across 120 crystals, r²SCAN's static permittivity was typically 4% off below 20, and 21% above. Our DFT code gives the electrons' response and force constants. A repeat uses VASP. Our own scripts take slopes where runs give only forces or Berry phases, impose symmetry and sum rules, find the modes, and apply Gonze and Lee's formulas."}, "notes": ["Our DFT code calculated the response to a field by perturbation theory in r²SCAN, and the vibrations at Γ from displacements in r²SCAN+rVV10, for the relaxed crystal."], "values": {"electronic_permittivity": "5.67 (in r²SCAN)", "static_permittivity": 37.0, "refractive_index": "2.381 (in r²SCAN)", "birefringence": "0 (in r²SCAN)", "lowest_optical_vibration_at_Γ_in_cm⁻¹": 45, "highest_vibration_at_Γ_without_the_longitudinal_shift_in_cm⁻¹": 45, "highest_vibration_at_Γ_with_the_longitudinal_shift_in_cm⁻¹": 114}, "structure": {"cell": {"a": 3.946}, "sites": [["Tl", "1a", 0, 0, 0], ["Br", "1b", 0.5, 0.5, 0.5]], "relaxed_in": "r²SCAN+rVV10", "starting_structure": "a measured one from the Crystallography Open Database"}, "notes_on_the_results": {"notes": ["Electronic permittivity ε∞, with the ions held: 5.67. Well below the gap and above the vibrations, the mean gives a refractive index of 2.381.", "Born charges in e, as means over directions: Tl +2.12, Br −2.12.", "Static permittivity, with the ions free and the cell held: 37.0. The ions' part comes from the vibration at 45 cm⁻¹, whose kinetic energy is 72% Br and 28% Tl.", "Optical vibrations at Γ, without the longitudinal shift, in cm⁻¹: 45* (×3). Those marked * are infrared-active. With the field that a long polar wave brings, the highest frequency in any direction is 114 cm⁻¹."]}, "run_times": {"this_calculation": ["Our DFT code, r²SCAN+rVV10 finite-difference Γ-point phonons with their ground state (2 atoms, 256 k-points): 11 s on 4 vCPUs (Intel Xeon).", "Our DFT code, r²SCAN DFPT permittivity and Born charges with their ground state (2 atoms, 256 k-points, 256-point k-mesh for the field's response in a reduced basis): 18 s on 4 vCPUs (Intel Xeon).", "Together these used 1.9 vCPU-minutes."]}}